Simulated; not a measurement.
{"formula": "UV2Al20", "space_group": "Fd-3m", "property": "orbital make-up of the electronic states", "method": {"name": "r²SCAN, with Löwdin's projections of the states", "program": "our DFT code", "known_error": "In our tests on 61 crystals, our DFT code and VASP agreed within 0.05 eV on a centre and 1 point on a share nine times in ten, but another choice of orbitals often changes a share by 10 to 60% of itself, and typically moves a centre by 0.1 eV, or by 0.3 for an early metal's d and 0.7 for a metal's p."}, "notes": ["Our DFT code projects the states on free atoms' orbitals, made orthogonal by Löwdin's method, and our own script averages over energy, so counts and shares are approximate.", "A shell's centre is the mean energy of the middle 80% of its filled states, over all its element's atoms, and its marks are the means around their 10% and 90% points. Its count includes its share of the bonds, so a formally empty shell has one too.", "Energies are from the Fermi level, and states are counted down to −12 eV, or −17 for U 6d, V 3d and Al 3p. A shell may have gaps between its marks, so its centre is a mean and needn't be a level. Weight in a distant band can pull a mark far out, and the centre too.", "In reality the 5f states of U are much changed by spin–orbit coupling and by correlation, which are left out, so their figures are only a rough guide.", "Densities of states are of both spins, and are converged to about 5%, except beside narrow peaks and in dips. Those at the Fermi level are averaged over about 0.1 eV, so beside a steep edge they take in its tail.", "The rest of the states lies in shells that aren't named, such as most elements' outer s, or in no orbital, as between the atoms. Most metals' empty p shells aren't projected on, so their neighbours' counts and shares take in part of that weight.", "The d shell of U is wide enough to take in part of the neighbours' states, so its weight in the filled states and at the Fermi level can be too high.", "The remaining notes are on the crystal's structure and ground state.", "A partly filled 5f shell has several states in r²SCAN, and a calculation can end in one that is up to 0.1 eV per atom above the lowest, with another gap and another ranking of the magnetic orders. In our tests, r²SCAN's volumes for metals with moments on uranium ran from 4% too small to 7% too large.", "DFT can miss strong correlation in the 5f bands of uranium, so the real states at the Fermi level may be quite different.", "r²SCAN can give a metal moments that are too large, or that the real one lacks, and can choose the wrong order."], "caution": "The crystal's structure or ground state is in some doubt; see the notes after the results.", "values": {"filled_shells": {"U 6d": {"electrons_per_atom": 3.2, "centre_eV": -3.48, "lower_mark_eV": -6.8, "upper_mark_eV": -1.1}, "U 5f": {"electrons_per_atom": 3.2, "centre_eV": -0.65, "lower_mark_eV": -1.8, "upper_mark_eV": -0.1}, "V 3d": {"electrons_per_atom": 4.3, "centre_eV": -2.14, "lower_mark_eV": -4.5, "upper_mark_eV": -0.5}, "Al 3p": {"electrons_per_atom": 2.1, "centre_eV": -4.31, "lower_mark_eV": -8.7, "upper_mark_eV": -1.1}}, "states_at_the_fermi_level_per_eV_per_atom": 0.39, "mean_states_per_eV_per_atom_in_ranges_from_the_fermi_level": {"−1.5 to 0 eV": 0.4, "−0.3 to 0 eV": 0.42, "0 to 0.3 eV": 0.38, "0 to 1.5 eV": 0.59}, "shares_at_the_fermi_level_percent": {"Al 3p": 36, "U 5f": 23, "V 3d": 21, "U 6d": 4, "the rest": 16}, "states_at_the_fermi_level_per_eV_per_atom_of_its_element": {"U 6d": 0.4, "U 5f": 2.1, "V 3d": 0.92, "Al 3p": 0.16}}, "structure": {"origin_choice": 2, "cell": {"a": 14.365}, "sites": [["U", "8a", 0.125, 0.125, 0.125], ["V", "16d", 0.5, 0.5, 0.5], ["Al", "16c", 0, 0, 0], ["Al", "48f", 0.4877, 0.125, 0.125], ["Al", "96g", 0.0593, 0.0593, 0.3249]], "relaxed_in": "r²SCAN", "starting_structure": "a calculated one from the Materials Project"}, "ground_state": {"method": "r²SCAN", "program": "our DFT code", "energy_above_hull_meV_per_atom": 0, "magnetic_order": "antiferromagnetic"}, "notes_on_the_results": {"notes": ["Within 1.5 eV of the Fermi level the density of states, per eV and atom and averaged over about 0.1 eV, is highest (0.77) at +1.15 eV. Within 1.5 eV of the Fermi level it is lowest (0.26) at the lower end of that range.", "The remaining notes are on the crystal's structure and ground state.", "The ground state's moments on uranium are the spins alone, without the orbital moments that spin–orbit coupling brings. The real moments on uranium, and their order, may be quite different, and in many such metals they vanish."]}, "run_times": {"this_property": ["Our DFT code, r²SCAN single point with density of states (46 atoms, 5×5×5 k-mesh, 8×8×8 k-mesh for the density of states, spin-polarised): 3.5 min on 16 vCPUs (AMD EPYC)."]}}